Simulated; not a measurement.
{"property": "core-level binding energies and their shifts (XPS)", "surface": "bare Mo(110)", "species": "F2 (fluorine), after a reaction on the surface. It is split into 2 × F (bonded to the surface's Mo). Within the adsorbate 1 F–F bond opened.", "structure_from": "r²SCAN+rVV10 in our DFT code relaxed it, after a search with a learned potential. That search was for the whole adsorbate and met this product on the way, so other products may lie lower, and the barrier to it wasn't calculated. In that functional it lies at -8.60 eV from the clean slab and the free adsorbate.", "series": ["Core levels of the products of the adsorption of the halogens on bare Mo(110), changing the halogen", "Core levels of the products of the adsorption of fluorinating gases on bare Mo(110), changing the gas", "Core levels of the products of the adsorption of F2 on the close-packed faces of bare metals, changing the metal", "Core levels of the products of the adsorption of F2 on the metals, nitrides and oxides that meet in selective deposition, changing the surface"], "slab": "The slab was cut from the bulk crystal, with 4 atomic layers. The lowest 2 are held at the bulk's places. Here its cell has 64 Mo and 2 F in all, on 1.12 nm², which makes 0.89 of the added species per nm².", "definition": "A binding energy is the energy that takes one electron out of that atom's core shell, with the other electrons relaxed and the nuclei held, as in the main line of an X-ray photoelectron spectrum (XPS). It counts from the Fermi level. For a shift from a gas, the clean face's work function is added. A shift is this line less the other, so that a positive one is a higher binding energy. Its initial-state part is the change in the depth of the shell's Kohn–Sham level without a hole, and its final-state part is the rest, which is negative where the hole is better screened. Satellites, multiplets and vibrations are left out.", "method": "Plane-wave PAW DFT in VASP 6.6.1, in r²SCAN, RPBE and PBEsol, all on that one structure, with a cutoff of 450 eV, real-space projectors, Gaussian smearing of 0.15 eV, a Γ-centred 3×3 mesh, and the Coulomb kernel cut off across the vacuum. The PAW files are Mo_sv and F. Each energy is the difference of two self-consistent total energies, with and without the hole (ΔSCF). The hole is spherical and has no spin, and the rest of the core is frozen. The runs have no spin. The electron goes to the Fermi level. Our own classical correction, for a charge and its mirror image with the calculated dipole, takes out the repulsion of the hole's periodic images. Charges are Bader's, from critic2, and count the hole's own. They're only a rough guide to a shift, since a hole makes its atom's basin swell, and the border between two atoms of one element moves easily. So a species' gain of Bader electrons overstates what the hole draws from the slab, most of all where its atom is bonded to the surface. A bond here is a distance within about 0.4 Å of the sum of two covalent radii.", "scale": "The calculation gives only differences, so each functional is made to match one measured line of each element, which no shift depends on: F 1s at 694.31 eV in HF gas (as given by Beach, 1985); Mo 3d5/2 at 227.9 eV from the Fermi level in molybdenum (as given by the X-Ray Data Booklet).", "known_errors": "Our lab check was on faces of metals, clean and with atoms or small molecules. r²SCAN missed 19 measured shifts of the substrate's own top atoms by 0.07 eV on average, or 20% of their mean size (RPBE by 0.06 eV and PBEsol by 0.06 eV), and by 0.1 at most, and had the right sign in 15 of the 15 of 0.2 eV or more. It missed 34 binding energies by 0.20 eV on average, or 0.05% (RPBE by 0.26 eV and PBEsol by 0.27 eV), and by 0.7 at most. In a change of those from one species or surface to another it missed by 0.29 eV, or 23% of the changes' mean size. That met our own marks. It had no case like this one, with such a species on this sort of substrate, so these values' errors may be larger. On the molecules by which we chose the PAW files, r²SCAN's shifts differed on average from those of all-electron PySCF, whose whole core relaxes, by 0.03 eV for F (3%; 8 molecules; 0.01 eV in the final-state part alone) and 0.17 eV for Mo (3%; 4 molecules; 0.04 eV in the final-state part alone). In tests on Al, Cu or Ru, a line moved by 0.02 eV on average and 0.07 at most with the holes twice as far apart, at the same coverage (6 holes, in PBEsol); by 0.01 eV on average and 0.02 at most with a finer k-mesh (6 holes, in PBEsol); by 0.04 eV on average and 0.14 at most with a cutoff of 600 eV and exact projectors (6 holes, in r²SCAN). At the top of a tall species the holes' distance moved one by 0.11 eV. No thicker slab of a metal was tested. No shift of a surface species from a free molecule was checked against measurements, and such a one also has the error of the face's vacuum level. The lines are for this coverage, and include the field of the species in the other cells. In three PBEsol tests outside metals, a quarter of the coverage moved a line by 0.14 to 0.37 eV, or 14 to 27% of the species' change to the vacuum level. A line also depends on its structure: bonds 0.02 Å shorter moved one molecule's Hf 4f by 0.22 eV.", "substrate": {"about": "Its own lines are of a hole in a supercell of 64 atoms of the bulk crystal, at the slab's calculated lattice. The scales' crystals have lattices of their own, so even a pure metal's line can differ a little from the one that sets its scale.", "binding_energy_eV": {"Mo 3d5/2": {"r²SCAN": 227.9, "RPBE": 227.9, "PBEsol": 227.9}}, "clean_face's_work_function_eV": {"r²SCAN": 4.63, "RPBE": 4.45, "PBEsol": 4.74}, "work_function_with_the_species_in_r²SCAN_eV": 4.65}, "lines": [{"line": "F 1s", "atom": "F1", "which_is": "F, bonded to 3 Mo of the surface", "atoms_like_it_with_itself": 2, "bond_lengths_ang": {"surface Mo": [2.12, 2.28, 2.3]}, "height_over_the_clean_face's_outermost_heavy_atom_ang": 1.5, "binding_energy_eV": {"r²SCAN": 684.66, "RPBE": 684.6, "PBEsol": 684.73}, "shifts": [{"from": "free F2's F bonded to F", "eV": {"r²SCAN": -7.45, "RPBE": -7.62, "PBEsol": -7.37}, "initial-state_part_in_r²SCAN_eV": -2.45, "final-state_part_in_r²SCAN_eV": -5.0}], "in_r²SCAN": {"bader_charge_without_and_with_the_hole_e": [-0.74, -0.08], "species'_gain_of_bader_electrons_with_the_hole": 0.36, "range_of_the_like_atoms'_initial-state_shifts_from_this_one_eV": [0.0, 0.06], "correction_for_the_hole's_images_already_included_eV": 0.0}}, {"line": "Mo 3d5/2", "atom": "Mo2", "which_is": "surface Mo bonded to 10 Mo, and to 2 F of the species", "atoms_like_it_with_itself": 1, "bond_lengths_ang": {"Mo": "2.63 to 3.22", "species F": [2.12, 2.3]}, "height_over_the_clean_face's_outermost_heavy_atom_ang": 0.1, "binding_energy_eV": {"r²SCAN": 228.02, "RPBE": 228.0, "PBEsol": 228.01}, "shifts": [{"from": "the substrate's own line", "eV": {"r²SCAN": 0.13, "RPBE": 0.1, "PBEsol": 0.12}, "initial-state_part_in_r²SCAN_eV": 0.31, "final-state_part_in_r²SCAN_eV": -0.18}], "in_r²SCAN": {"bader_charge_without_and_with_the_hole_e": [0.36, -0.04], "correction_for_the_hole's_images_already_included_eV": 0.0}}, {"line": "Mo 3d5/2", "atom": "Mo3", "which_is": "surface Mo bonded to 10 Mo, and to F of the species", "atoms_like_it_with_itself": 4, "bond_lengths_ang": {"Mo": "2.64 to 3.15", "species F": [2.14]}, "height_over_the_clean_face's_outermost_heavy_atom_ang": 0.0, "binding_energy_eV": {"r²SCAN": 227.86, "RPBE": 227.85, "PBEsol": 227.86}, "shifts": [{"from": "the substrate's own line", "eV": {"r²SCAN": -0.03, "RPBE": -0.05, "PBEsol": -0.04}, "initial-state_part_in_r²SCAN_eV": 0.09, "final-state_part_in_r²SCAN_eV": -0.12}], "in_r²SCAN": {"bader_charge_without_and_with_the_hole_e": [0.2, -0.22], "range_of_the_like_atoms'_initial-state_shifts_from_this_one_eV": [-0.05, 0.04], "correction_for_the_hole's_images_already_included_eV": 0.0}}], "agreement_of_the_functionals": {"shifts_whose_sign_they_agree_on": 2, "shifts_whose_sign_they_disagree_on": 0, "other_shifts_within_0.1_eV_of_zero_in_one_or_more": 1, "their_mean_span": "0.10 eV, or 4% of the shifts' mean size"}, "clean_face's_top_atoms'_binding_energies_in_r²SCAN_eV": ["Mo bonded to 10 Mo, 0.0 Å deep: 227.71", "Mo bonded to 14 Mo, 2.1 Å deep: 228.03"], "structure": {"about": "In Å, with z along the outward normal. The atoms with lines are numbered, and the rest of the species and the slab's nearest atoms follow.", "cell_ang": [[10.891, 0.0, 0.0], [-3.63, 10.268, 0.0], [0.0, 0.0, 19.0]], "atoms": ["F1 0.00 0.00 0.00", "Mo2 -1.23 0.97 -1.44", "Mo3 -3.99 0.94 -1.49", "F -2.75 -0.02 -0.03", "Mo -3.00 -1.72 -1.47", "Mo -0.19 -1.74 -1.46", "Mo 1.53 0.87 -1.48", "Mo -2.09 3.45 -1.51", "Mo -4.81 3.45 -1.51", "Mo -4.82 -0.38 -3.62", "Mo -3.02 2.18 -3.63", "Mo -6.66 0.88 -1.51", "Mo -0.29 2.18 -3.63", "Mo -2.10 -0.38 -3.60", "Mo -5.75 2.19 -3.65", "Mo 0.61 3.48 -1.51", "Mo 0.61 -0.38 -3.61", "Mo -5.75 -1.68 -1.51", "Mo -8.39 -1.71 -1.50"]}, "run_times": ["the ground state of a slab in VASP, in PBEsol and then RPBE and then r²SCAN (66 atoms): 1,770 s on 16 vCPUs (AMD EPYC).", "a core hole of a slab in VASP, in PBEsol and then RPBE and then r²SCAN, 3 runs (66 atoms): 2,087 to 2,433 s each on 16 vCPUs (AMD EPYC, Intel Xeon)."]}